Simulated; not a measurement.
{"formula": "Ba2SrI6", "space_group": "P-62m", "property": "lattice thermal conductivity", "of": {"temperature_K": 600}, "method": {"name": "the phonons' Boltzmann equation with three-phonon, four-phonon and isotope scattering, and wave-like tunnelling between branches, on forces from r²SCAN+rVV10", "program": "The DFT code, phono3py 4.13 and FourPhonon 1.3, with our own scripts for the force constants", "known_error": "In our tests near 300 K, some in PBEsol, crystals that were too anharmonic for this method or had imaginary modes came out at 0.3 to 4 times the measured value."}, "notes": ["Ba and Sr are ordered here on sites with like surroundings, over which a real sample may mix them at random. The conductivity is the ordered model's. Scattering by disorder is left out, so the disordered alloy's may be several times lower, above all where it mixes unlike masses.", "An element's sites are numbered in the order in which the structure lists them.", "Wavevectors q are in the reciprocal axes of the conventional cell.", "The values leave out spin–orbit coupling.", "The remaining notes are on the crystal's structure and ground state.", "The gap of a halide in r²SCAN+rVV10 is typically 25 to 35% too narrow, by our tests.", "With spin–orbit coupling a gap in r²SCAN+rVV10 is usually too narrow, so it needn't be nearer the real one than the gap without."], "caution": "Some of these results are doubtful; see the notes after them.", "values": {"conductivity_W_per_m_K": null}, "structure": {"cell": {"a": 9.13, "c": 4.961}, "sites": [["Ba", "2c", "1/3", "2/3", 0], ["Sr", "1b", 0, 0, 0.5], ["I", "3f", 0.2505, 0, 0], ["I", "3g", 0.5934, 0, 0.5]], "relaxed_in": "r²SCAN+rVV10", "starting_structure": "a calculated one from the Materials Project"}, "ground_state": {"method": "r²SCAN+rVV10", "program": "dft", "energy_above_hull_meV_per_atom": 0, "magnetic_order": "none"}, "notes_on_the_results": {"notes": ["The conductivity isn't settled, since at 600 K the calculated widths of its phonons are on average 13.1% of their frequencies, and we trust this perturbation theory only up to 8%. Without four-phonon scattering, whose calculated rates are unsure once they are so high, the mean width would be 8.7%. The fitted force constants give no imaginary phonon.", "The solution itself came to 0.33 W/(m K), as a mean over directions. That and the figures below may be far off, and count as no values. In our tests, crystals that were too anharmonic mostly came out at 0.4 to 0.9 times their measured conductivities, but CuI at 4 times. The force constants were fitted to the forces in 100 randomly displaced supercells, with Born charges found by perturbation theory with r²SCAN.", "By direction, the solution came to 0.32 W/(m K) in the plane of a and b, and 0.36 along c.", "The heat capacity is 1.04 MJ/(m³ K). In displacements as large as classical thermal motion's, the cubic forces are 29% of the harmonic ones. The strongest bonds set that figure, which says little of a loosely held atom. Over all the modes, most of which carry little heat, the phonons' widths are on average 13.1% of their frequencies, and would be 8.7% without four-phonon scattering. Four-phonon collisions make 24% of the scattering of those that carry the heat.", "Half of the heat is carried by phonons below 28 cm⁻¹, and nine tenths below 86, in a spectrum that reaches 139. Half is carried by free paths of over 3.0 nm, in modes that hold 1.6% of the heat capacity. Half is carried by phonons that are faster than 1.4 km/s, and half by those that live longer than 1.6 ps. These medians follow whichever modes still carry the heat, so more scattering can raise them.", "By frequency, in steps of 20 cm⁻¹ from zero, the shares of the heat are 33, 31, 15, 8, 8 and 4%, with 1% above 120. By branch, counted from the lowest at each wavevector, the first 6 carry 21, 18, 26, 3, 3 and 3%, and the other 21 together 26%.", "These are the 8 modes with the largest shares of the heat on this mesh of 1,215 wavevectors, each with its number of equivalent wavevectors, its frequency, speed and lifetime, and their joint share: branch 3 at q = (1/9, 0, 0), ×6, 13 cm⁻¹, 2.8 km/s, 10 ps, 4.9%; branch 3 at q = (1/9, 0, 1/15), ×12, 19 cm⁻¹, 2.9 km/s, 4.6 ps, 4.0%; branch 1 at q = (1/9, 0, 1/15), ×12, 9 cm⁻¹, 1.4 km/s, 14 ps, 2.7%; branch 1 at q = (1/9, 0, 0), ×6, 7 cm⁻¹, 1.6 km/s, 16 ps, 2.3%; branch 3 at q = (0, 0, 1/15), ×2, 12 cm⁻¹, 2.6 km/s, 16 ps, 2.3%; branch 2 at q = (1/9, 0, 0), ×6, 8 cm⁻¹, 1.8 km/s, 12 ps, 2.2%; branch 2 at q = (1/9, 0, 1/15), ×12, 11 cm⁻¹, 1.6 km/s, 6.7 ps, 1.9%; branch 3 at q = (1/9, 1/9, 1/15), ×12, 28 cm⁻¹, 2.8 km/s, 2.4 ps, 1.6%. The modes nearest Γ also stand for the longer waves that the mesh misses, so their shares, and those of the lowest frequencies, depend on the mesh. The four-phonon rates are sampled at random, so the lifetime and share of a mode that is scattered mostly that way can be far off.", "It would be 18% higher without four-phonon scattering, the same with one isotope of each element, and the same by relaxation times. Tunnelling between modes gives 48% of it, or 0.16 W/(m K), which is left out of the shares of the heat above. Our own correction for the longest sound waves, which phono3py's mesh samples poorly, gives 5% of the conductivity. In grains of 100 nm, whose walls scatter every phonon, it is 0.32 W/(m K), or 97% as much. That includes 0.16 W/(m K) of tunnelling, which was calculated again with the walls' scattering added to the modes' widths. Of the heat in those grains, tunnelling aside, half is carried below 30 cm⁻¹ and nine tenths below 87, and the lowest three branches carry 63%. With tunnelling, the conductivity within such a grain is 0.31 W/(m K) along a, 0.31 along b and 0.35 along c. Tunnelling isn't calculated again for the mean values without four-phonon scattering and with one isotope of each element, but is held at 0.16 W/(m K).", "By the fitted force constants, the lowest optical mode at Γ is 46 cm⁻¹, moving the atoms mostly along c, with 58% of its kinetic energy on Ba, 30% on I (30% on I1) and 12% on Sr; and the lowest mode of the waves that double the cell, at A, is 16 cm⁻¹, with 80% of its kinetic energy on I (47% on I1 and 33% on I2) and 20% on Sr. Under 40 cm⁻¹ the fit can be off by tens of cm⁻¹, and can hide a weak instability. A mode can be low because its atoms are heavy, so these shares needn't show which atom is held most loosely.", "At 600 K its phonons are strongly damped. Heat then also shifts their frequencies, which is left out, and can change the value by a third or more.", "A separate calculation of its harmonic spectrum, by frozen waves, found no imaginary mode at its own wavevectors."]}, "run_times": {"this_property": ["Drawing of randomly displaced supercells: 1 s on 4 vCPUs (Intel Xeon).", "r²SCAN+rVV10 single point, 24 runs: from 21 s (27 atoms, 4 k-points) to 46 s (36 atoms, 3 k-points) on 4 vCPUs (Intel Xeon), summing to 14 min.", "r²SCAN+rVV10 single point, 80 runs: from 6 s (36 atoms, 4 k-points) to 39 s (45 atoms, 4 k-points) on 16 vCPUs, summing to 22 min.", "r²SCAN DFPT permittivity and Born charges with their ground state (9 atoms, 45 k-points, further k-points of its own for the field's response): 22 s on 16 vCPUs (Intel Xeon).", "phono3py and FourPhonon, phonon Boltzmann transport with three-phonon scattering and randomly sampled four-phonon processes, after a fit of force constants to given forces (9 atoms, 1,215 three-phonon q-points): 4.6 min on 16 vCPUs (AMD EPYC).", "Together these used 8.0 vCPU-hours."]}}